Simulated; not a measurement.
{"formula": "La2GeTaN5", "space_group": "Cmc2_1", "property": "elastic stiffness", "method": {"name": "r²SCAN, from the stresses under small strains with the atoms relaxed, at 0 K", "program": "dft", "known_error": "In our tests of r²SCAN on semiconductors and insulators without moments, the bulk modulus was typically 6% from the measured one (167 crystals), and the shear modulus 4%, mostly too high (57)."}, "notes": ["The values leave out spin–orbit coupling."], "caution": "Some of these results are doubtful; see the notes after them.", "structure": {"cell": {"a": 3.255, "b": 14.723, "c": 10.397}, "sites": [["La", "4a", 0, 0.1121, 0], ["La", "4a", 0, 0.1264, 0.3805], ["Ge", "4a", 0, 0.4472, 0.2376], ["Ta", "4a", 0, 0.2171, 0.6685], ["N", "4a", 0, 0.0473, 0.6441], ["N", "4a", 0, 0.2876, 0.0399], ["N", "4a", 0, 0.3199, 0.2997], ["N", "4a", 0, 0.3443, 0.6858], ["N", "4a", 0, 0.499, 0.8962]], "relaxed_in": "r²SCAN", "starting_structure": "a calculated one from the Alexandria database"}, "values": {"bulk_modulus_GPa": null, "shear_modulus_GPa": null, "young_modulus_GPa": null, "poisson_ratio": null, "elastically_stable": null, "elastic_constants_GPa": null, "density_g_per_cm3": 8.02}, "ground_state": {"method": "r²SCAN", "program": "dft", "energy_above_hull_meV_per_atom": 74, "magnetic_order": "none"}, "notes_on_the_results": {"notes": ["Two cells with opposite strains lie on average 0.26 meV per atom lower than they would if their stress were linear in the strain, so the stresses give no reliable elastic constants. That happens where the structure is a shallow saddle at 0 K, so that a small strain of either sign tips its atoms off their places.", "A linear fit to the stresses all the same gives, in GPa, C₁₁ = 368, C₁₂ = 96.3, C₁₃ = 64.6, C₂₂ = 196, C₂₃ = 139, C₃₃ = 229, C₄₄ = 79.9, C₅₅ = 79.7, C₆₆ = 60.6 (atoms relaxed under strains of about 1%, x along a and y in the plane of a and b). Hill's mean of those gives a bulk modulus of 153 GPa and a shear modulus of 70.4 GPa. These numbers may be far off, and don't count as results.", "The remaining notes are on the crystal's structure and ground state.", "At its size, the gap in r²SCAN is typically 20 to 40% too narrow, by our tests, and can be under half the real one."]}, "run_times": {"this_property": ["r²SCAN relaxation in a fixed cell for the elastic constants, 7 runs (18 atoms, 240 k-points): from 30 s (4 steps) to 87 s (9 steps) on 16 vCPUs (AMD EPYC), summing to 7.6 min.", "r²SCAN single point for the elastic constants (18 atoms, 240 k-points): 14 s on 16 vCPUs (AMD EPYC).", "Together these used 2.1 vCPU-hours."]}}